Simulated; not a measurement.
{"formula": "Ni2Pt", "space_group": "Fmm2", "property": "magnetic ground state among collinear orders", "method": {"name": "r²SCAN", "program": "dft", "known_error": "On metals of V to Ni other than oxides and halides in our tests, it told rightly whether a magnet has a net moment or is an antiferromagnet in 82 of 96, made strong magnets' net moments 14% too large on average, and gave moments to 13 of 22 that have no magnetic order. Its competing phases and elements may have used any of our builds. Put on one zero, their energies agreed within 0.13 meV per atom in nine of ten, but about one magnetic run in fifty ended in another state."}, "notes": ["The moments are spins alone, and a site's is that within a sphere whose radius is about 0.4 of its atom's shortest bond.", "A label such as Ni1 counts that element's sites, in the structure's order.", "The values with spin–orbit coupling rest on a further run, with no atom moved and the spins started along c. All the others leave it out.", "Moments that are too large can reverse the polarisation's sign, as they do in iron.", "In our tests r²SCAN made most magnetic metals' net moments too large, a few by over half. A weak moment can be several times too large, and even a large one may not be real."], "caution": "Some of these results are doubtful; see the notes after them.", "structure": {"cell": {"a": 5.242, "b": 7.262, "c": 15.584}, "sites": [["Ni", "4a", 0, 0, 0], ["Ni", "4a", 0, 0, 0.1562], ["Ni", "4a", 0, 0, 0.3326], ["Ni", "4a", 0, 0, 0.6585], ["Ni", "8b", 0.25, 0.25, 0.0778], ["Ni", "8b", 0.25, 0.25, 0.4172], ["Pt", "4a", 0, 0, 0.4972], ["Pt", "4a", 0, 0, 0.8381], ["Pt", "8b", 0.25, 0.25, 0.2414]], "relaxed_in": "r²SCAN", "starting_structure": "a calculated one from the Alexandria database"}, "values": {"magnetic_order": "ferromagnetic", "kind_of_order_is_decided_in_this_method": true, "net_moment_μB_per_formula_unit": 2.02, "magnetisation_T": 0.63, "site_moments_μB": {"Ni1": 0.9, "Ni2": 0.95, "Ni3": 0.9, "Ni4": 0.83, "Ni5": 0.92, "Ni6": 0.9, "Pt1": 0.41, "Pt2": 0.37, "Pt3": 0.36}, "spin_polarisation_at_fermi_level_percent": -72, "with_spin_orbit": {"sizes_of_spin_moments_μB": {"Ni": {"from": 0.81, "to": 0.94}, "Pt": 0.36}, "net_spin_moment_μB_per_formula_unit": 1.98}, "without_it_on_the_same_k_points": {"sizes_of_spin_moments_μB": {"Ni": {"from": 0.85, "to": 0.96}, "Pt": 0.38}, "net_spin_moment_μB_per_formula_unit": 2.04}, "list_of_orders": [{"order": "parallel spins", "energy_meV_per_magnetic_atom": 0}, {"order": "spins opposed in none of the Ni1–Ni2 pairs at 2.43 Å, none of the Ni5–Ni6 pairs at 2.50 Å, none of the Ni1–Ni5 pairs at 2.55 Å, all of the Ni2–Ni3 pairs at 2.75 Å and none of the Ni1–Ni3 pairs at 3.70 Å (0.3 μB on only half of the Pt)", "energy_meV_per_magnetic_atom": 27}, {"order": "spins opposed in none of the Ni1–Ni2 pairs at 2.43 Å, all of the Ni5–Ni6 pairs at 2.50 Å, none of the Ni1–Ni5 pairs at 2.55 Å, none of the Ni2–Ni3 pairs at 2.75 Å and all of the Ni1–Ni3 pairs at 3.70 Å (0.3 μB on only 3/4 of the Pt)", "energy_meV_per_magnetic_atom": 54}, {"order": "spins opposed in all of the Ni1–Ni2 pairs at 2.43 Å, all of the Ni5–Ni6 pairs at 2.50 Å, all of the Ni1–Ni5 pairs at 2.55 Å, all of the Ni2–Ni3 pairs at 2.75 Å and none of the Ni1–Ni3 pairs at 3.70 Å (0.2 μB on only 1/4 of the Pt)", "energy_meV_per_magnetic_atom": 76}]}, "ground_state": {"method": "r²SCAN", "program": "dft", "energy_above_hull_meV_per_atom": 33}, "notes_on_the_results": {"notes": ["By their coarse meshes of k-points, the list's energies can be several meV off.", "The polarisation is averaged over about 0.1 eV, and is negative since it favours the minority spin.", "Another structure of this formula, one from Alexandria in space group Cmcm, lies 26 meV per atom below the crystal.", "This is the lowest state found from 52 collinear starts. The list's distances and energies, per Ni, are from rougher runs with fewer k-points, on the structure relaxed from parallel spins. With the two compared states relaxed and with the full k-points, the best other state lies 25 meV per Ni higher. The list leaves out further states, from +70 up."]}}